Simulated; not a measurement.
{"formula": "Sc3TiAl4", "space_group": "P4/mmm", "property": "a calculation that gave no result", "of": {"calculation": "magnetocrystalline anisotropy", "settings": {"functional": "r2SCAN", "self-consistent": false}}, "method": {"name": "magnetocrystalline anisotropy, for the crystal as relaxed in r²SCAN", "program": "dft"}, "notes": ["The remaining notes are on the crystal's structure and ground state.", "r²SCAN can give a metal moments that are too large, or that the real one lacks, and can choose the wrong order."], "caution": "The crystal's structure or ground state is in some doubt; see the notes after the results.", "structure": {"cell": {"a": 3.359, "c": 13.051}, "sites": [["Sc", "1a", 0, 0, 0], ["Sc", "2g", 0, 0, 0.2591], ["Ti", "1b", 0, 0, 0.5], ["Al", "2h", 0.5, 0.5, 0.1297], ["Al", "2h", 0.5, 0.5, 0.392]], "relaxed_in": "r²SCAN", "starting_structure": "a calculated one from the Alexandria database"}, "ground_state": {"method": "r²SCAN", "program": "dft", "energy_above_hull_meV_per_atom": 35, "magnetic_order": "ferromagnetic", "kind_of_order_is_decided_in_this_method": false}, "notes_on_the_results": {"notes": ["The anisotropy is not settled, since the spins' response to spin–orbit coupling could not be solved.", "The remaining notes are on the crystal's structure and ground state.", "The magnetic order is undecided, since the lowest states are too close to rank with confidence."]}, "run_times": {"this_calculation": ["r²SCAN single point with force-theorem magnetic anisotropy, stopped by an error (8 atoms, 363 k-points, spin-polarised): 18 s on 16 vCPUs (AMD EPYC)."]}}